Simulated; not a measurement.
{"formula": "Fr2LiEuCl6", "space_group": "Fm-3m", "property": "refractive index and optical absorption", "method": {"name": "r²SCAN+rVV10 by independent particles, moved to HSE06's gap, without excitons, local fields, phonons or spin–orbit coupling", "program": "dft", "known_error": "We have no test on magnets, and in our tests on 54 other crystals with direct gaps over 1.2 eV, it missed the refractive index measured below the gap by 3% on average."}, "notes": ["Spin–orbit coupling, which is left out, splits a partly filled f shell, and may change the gap and this spectrum markedly.", "The onsets share the error of HSE06's gap. We have no test on trivalent europium, whose empty 4f level may set the gap, and in our tests on three chalcogenides of divalent europium, whose gaps start from 4f levels, HSE06 was 1 to 1.5 eV narrower than the measured gap.", "The remaining notes are on the crystal's structure and ground state.", "Nearly all the compounds of Fr from which the hull is built are copies of like elements' compounds, so a missing competing phase is likelier than usual.", "r²SCAN puts Eu's filled 4f levels too high, which narrows the gap of a compound of divalent Eu or closes it, and its volume can be 5% too small. It also binds trivalent Eu too weakly, by about 0.6 eV for each Eu atom beyond its usual error, in our test against measurement.", "Beside the open 4f shell of trivalent Ce, Eu or Yb, the gap in r²SCAN+rVV10 usually opens at the 4f levels, and was 4 to 8 times too narrow in our tests on five oxides.", "r²SCAN+rVV10 can choose the wrong magnetic order, or give one to a crystal that really has none."], "caution": "Some of these results are doubtful; see the notes after them.", "structure": {"cell": {"a": 10.534}, "sites": [["Fr", "8c", 0.25, 0.25, 0.25], ["Li", "4a", 0, 0, 0], ["Eu", "4b", 0.5, 0.5, 0.5], ["Cl", "24e", 0.2454, 0, 0]], "relaxed_in": "r²SCAN+rVV10", "starting_structure": "a guess, made by putting other elements into another crystal's structure, with its cell estimated from like compounds, by learned potentials and a fit to DFT's volumes"}, "values": {"refractive_index_at_long_wavelengths": 1.76, "electronic_permittivity": 3.11, "refractive_index_at_589_nm": 1.86, "abbe_number": null, "onset_of_direct_absorption_at_1_per_μm_eV": 2.38, "onset_above_band_gap_eV": 0.08, "onset_of_direct_absorption_at_10_per_μm_eV": 2.6, "direct_absorption_at_589_nm_per_μm": 0, "efficiency_of_an_ideal_solar_cell_0.5_μm_thick_by_direct_absorption_percent": 14.1}, "ground_state": {"method": "r²SCAN+rVV10", "program": "dft", "energy_above_hull_meV_per_atom": 0, "magnetic_order": "ferromagnetic", "kind_of_order_is_decided_in_this_method": false}, "notes_on_the_results": {"notes": ["Every transition is moved up by 1.97 eV, which makes the least direct gap 2.36 eV, as in HSE06. The band gap in HSE06 is 2.30 eV, and without phonons nothing is absorbed between the two.", "The transition across r²SCAN+rVV10's least direct gap, at L, is forbidden or nearly so: its Kane energy 2|p|²/m is under 0.01 eV. No transition at that point up to 3.0 eV higher has a mean Kane energy of 1 eV.", "Some polarisation reaches 1 per μm at 2.37 eV, and at 2.46 eV all of them do, a spread of 0.09 eV.", "Up to 9 eV, the mean ε₂, smoothed by 0.1 eV, has peaks of 1.3 at 2.7 eV and 0.61 at 3.6 eV.", "The mean index rises by 0.2487 from 656 to 486 nm, for an Abbe number of 3.5, which doesn't count, since the crystal absorbs at or near those wavelengths.", "Sunlight (AM1.5G) offers 8.9 mA/cm² above the band gap of 2.30 eV, of which a film 500 nm thick on a mirror, with no reflection at its front, absorbs 7.7 by direct transitions. With only the radiative loss of a perfect absorber with that gap, a film's efficiency would be 14.1%. That is as uncertain as the absorption near the edge.", "The shift exceeds the gap that it corrects, so the strength of the absorption near the edge is uncertain. Where that absorption is strong, the index is uncertain too, even at long wavelengths. In a magnet one shift for all transitions is crude, and those within an ion's own shell, which colour many such crystals, are missing. Its magnetic order, with its orbitals, has less symmetry than the given structure, and so adds to any difference between polarisations. Domains, or warmth, would average that part out. r²SCAN+rVV10 misplaces the f levels of Eu, so the transitions from or to them are unreliable.", "The order of its spins splits polarisations that the given structure makes alike, so the spread of the onsets is unsure, and the birefringence may owe something to that order.", "The remaining notes are on the crystal's structure and ground state.", "Its Eu has a moment of about 6 μB, which marks it as trivalent, or nearly so. The real trivalent ion has no moment in its ground state, since its orbital moment, which is left out here, cancels its spin. r²SCAN+rVV10 also puts its one empty majority-spin 4f level at or just above the Fermi level, which closes any real gap or makes it far too narrow.", "The magnetic order is undecided, since the lowest states are too close to rank with confidence. The spins lie 7.4 Å or more apart and hardly couple, so they would be paramagnetic at all but the lowest temperatures.", "A distortion to a lower symmetry strains the crystal by up to 0.8%, which is averaged out in the structure that is given."]}, "run_times": {"this_property": ["HSE06 single point with band energies (10 atoms, 3×3×3 k-mesh, bands at 3 k-points, spin-polarised): 17 s on 16 vCPUs (AMD EPYC).", "r²SCAN+rVV10 single point with independent-particle optics, 2 runs (10 atoms, 5×5×5 k-mesh, spin-polarised): 58 s (1 k-point for the optics, 26 empty bands) and 8.7 min (64 empty bands, k·p interpolation between the k-points) on 4 vCPUs (AMD EPYC).", "Together these used 43 vCPU-minutes."]}}